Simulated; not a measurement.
{"formula": "SrCu2O2", "space_group": "I4_1/amd", "property": "relaxed structure and formation energy", "method": {"name": "r²SCAN", "program": "our DFT code", "known_error": "On oxides and halides in our tests, it missed measured formation enthalpies by 0.07 eV per atom and volumes by 1% on average. Its competing phases and elements may have used one too. Put on one zero, their energies agreed within 0.13 meV per atom in nine of ten, but about one magnetic run in fifty ended in another state."}, "notes": ["A learned potential took the relaxation's first steps, and DFT finished it. No distortion of lower symmetry was looked for, except any that an order of spins or orbitals brings, so the crystal may be unstable against one.", "The hull is built from a list of measured and predicted phases of these elements, in the same method. Most of those were relaxed by a learned potential and then loosely by DFT, which in a few left the potential's cell as it was.", "In our tests the cohesive energies of 22 transition metals missed by 0.4 eV per atom on average, and a compound carries its elements' errors in proportion.", "The formation energy is relative to fcc Sr (ferromagnetic in r²SCAN, unlike the real metal; the moments lower it by about 8 meV per atom), fcc Cu and O₂ molecules.", "Our list of phases has no other structure of this formula, so none was compared.", "r²SCAN binds monovalent Cu in oxides too weakly against divalent Cu and the metal, by about 0.1 eV for each Cu atom in our test against measurement. So it makes Cu₂O unstable against CuO and Cu, though the real one is stable.", "r²SCAN puts Cu's and Ag's filled d levels too high, so such a compound's gap is typically 0.8 to 1.5 eV too narrow, and can close."], "structure": {"origin_choice": 2, "cell": {"a": 5.459, "c": 9.795}, "sites": [["Sr", "4a", 0, 0.75, 0.125], ["Cu", "8d", 0, 0, 0.5], ["O", "8e", 0, 0.25, 0.1251]], "relaxed_in": "r²SCAN", "before_relaxation": {"source": "a calculated one from the Materials Project", "space_group": "I4_1/amd", "origin_choice": 2, "cell": {"a": 5.451, "c": 9.829}, "sites": [["Sr", "4a", 0, 0.75, 0.125], ["Cu", "8d", 0, 0, 0.5], ["O", "8e", 0, 0.25, 0.1248]]}}, "values": {"formation_energy_eV_per_atom": -1.524, "energy_above_hull_meV_per_atom": 29, "cohesive_energy_eV_per_atom": 4.58, "band_gap_eV": 2.12, "gap_is_direct": true, "least_direct_gap_eV": 2.12, "density_g_per_cm3": 5.61, "volume_Å3_per_atom": 14.6, "magnetic_order": "none", "dimensions_of_bonding": 3, "is_polar": false, "nearest_neighbours_Å": {"Cu–O": 1.83, "Sr–O": 2.45}, "neighbours": {"Sr": "6 O (2 at 2.45 and 4 at 2.73 Å) [SrO₆ octahedron, uneven bonds]", "Cu": "2 O at 1.83 Å (180° apart) and 2 Cu at 2.73 Å", "O": "2 Cu at 1.83 Å (96° apart) and 3 Sr (1 at 2.45 and 2 at 2.73 Å)"}, "shortest_distances_of_other_pairs_Å": {"Sr–Cu": 3.29, "Sr–Sr": 3.67}, "lowest_mixture_of_other_formulas": [{"formula": "SrCuO2", "space_group": "Cmcm", "share_of_atoms": 0.8, "formation_energy_eV_per_atom": -1.941, "structure_is_from": "the Materials Project"}, {"formula": "Cu", "share_of_atoms": 0.2}], "energy_above_that_mixture_meV_per_atom": 29}, "measured": ["The measured optical gap is 3.34 eV, at an unstated temperature, by spectroscopic ellipsometry, on a polycrystal, taken here to be of the form with space group I4_1/amd (Modreanu et al., Thin Solid Films, 2007).", "Measured: band gap 3.3 eV (298 K).", "Measured: band gap 3.3 eV (tetragonal, direct).", "Measured: band gap 3.2 eV (p-type).", "Measured: band gap 3.3 eV.", "Measured: density 5.54 g/cm³ (single crystal, X-ray density, X-ray diffraction).", "Measured: density 5.51 g/cm³ (single crystal, direct density measurement)."], "repeats": [{"of": "relaxation and ground state", "report": ["VASP relaxed SrCu₂O₂ again in r²SCAN, from our DFT code's structure but with its own starting spins, with VASP's own PAW files and energies of the elements. Our DFT code's values are in brackets.", "It has space group I4_1/amd, with a = 5.457 Å (5.459 Å), c = 9.804 Å (9.795 Å), and no atom shifted by more than 0.003 Å within the cell.", "Formation energy: −1.530 eV per atom (−1.524).", "Volume: 14.60 Å³ per atom (14.60).", "Gap: 2.12 eV (2.12)."], "run_times": {"this_calculation": ["The learned potential PET-OMat, finite-difference Hessian to precondition DFT's relaxation (10 atoms): 10 s on 4 vCPUs (AMD EPYC)."]}}], "notes_on_the_results": {"notes": ["The relaxed crystal is itself among the listed phases, one from the Materials Project, and the Materials Project or the COD lists a sample in its space group.", "No moments survive from a start with parallel spins.", "The band gap is direct, at Γ."]}, "run_times": {"relaxation_and_ground_state": ["Our DFT code, r²SCAN single point, 2 runs (10 atoms): 8 s (75 k-points, spin-polarised) and 8 s (245 k-points) on 4 vCPUs (Intel Xeon 6975P-C).", "Our DFT code, r²SCAN relaxation (10 atoms, 75 k-points, 4 steps): 12 s on 4 vCPUs (Intel Xeon 6975P-C).", "Our DFT code, r²SCAN single point with band energies, 2 runs (10 atoms, 75 k-points): 5 s (bands at 3 k-points) and 10 s (bands at 61 k-points) on 4 vCPUs (Intel Xeon).", "Together these used 2.9 vCPU-minutes."]}}